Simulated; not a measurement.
{"formula": "Ba2Fe2O5", "space_group": "P4/mmm", "property": "orbital make-up of the electronic states", "method": {"name": "r²SCAN+U (U = 2.5 eV on Fe), with Löwdin's projections of the states", "program": "our DFT code", "known_error": "In our tests on eleven compounds of Cr to Ni, VASP's U, which acts on other orbitals than our DFT code's, gave the d states 1 to 9 points more of the valence edge, in one made the lowest empty state another band's, and moved the d states' centre up by up to 0.4 eV and the anion's p down by up to 0.6 in the five where those were compared, while another choice of orbitals often changes a share by 10 to 60% of itself."}, "notes": ["Our DFT code projects the states on free atoms' orbitals, made orthogonal by Löwdin's method, and our own script averages over energy, so counts and shares are approximate.", "A shell's centre is the mean energy of the middle 80% of its filled states, over all its element's atoms, and its marks are the means around their 10% and 90% points. Its count includes its share of the bonds, so a formally empty shell has one too.", "What a shell has below the lowest energy that is counted, as in the 2s bands of N, O and F, is left out, so its count can be short.", "Energies are from the valence-band top, and states are counted down to −12 eV, or −17 for Ba 5p. A shell may have gaps between its marks, so its centre is a mean and needn't be a level. Weight in a distant band can pull a mark far out, and the centre too.", "The U lowers the filled states of the shell that it acts on and raises the empty ones, so these figures depend on its size.", "The shares of the highest filled and the lowest empty state are means over any states that are degenerate with them. Those within 0.3 eV can differ, since a flatter band nearby can outweigh that state.", "The rest of the states lies in shells that aren't named, such as most elements' outer s, or in no orbital, as between the atoms. Most metals' empty p shells aren't projected on, so their neighbours' counts and shares take in part of that weight.", "The empty d shell of Ba is projected on for the shares, and not for the counts.", "The d shell of Ba is wide enough to take in part of the neighbours' states, so its weight in the filled states can be too high.", "These states are calculated without spin–orbit coupling, which would split Ba 5p.", "The remaining notes are on the crystal's structure and ground state.", "In our tests on oxides, the gap in r²SCAN with a U missed measured ones by 0.5 eV on average, and was about as often too wide as too narrow.", "r²SCAN+U can choose the wrong magnetic order, or give one to a crystal that really has none."], "caution": "The crystal's structure or ground state is in some doubt; see the notes after the results.", "values": {"filled_shells": {"Ba 5p": {"electrons_per_atom": 5.9, "centre_eV": -10.83, "lower_mark_eV": -11.3, "upper_mark_eV": -9.3}, "Fe 3d": {"electrons_per_atom": 5.8, "centre_eV": -5.49, "lower_mark_eV": -6.7, "upper_mark_eV": -1.7}, "O 2p": {"electrons_per_atom": 5.3, "centre_eV": -2.22, "lower_mark_eV": -5.2, "upper_mark_eV": -0.6}}, "shares_within_0.3_eV_of_the_valence_band_top_percent": {"O 2p": 87, "Fe 3d": 9, "Ba 5d": 1, "the rest": 2}, "shares_within_0.3_eV_of_the_conduction_band_bottom_percent": {"Fe 3d": 49, "Ba 5d": 35, "O 2p": 10, "the rest": 6}, "shares_of_the_highest_filled_state_percent": {"O 2p": 99, "the rest": 1}, "shares_of_the_lowest_empty_state_percent": {"Fe 3d": 50, "Ba 5d": 38, "O 2p": 7, "the rest": 5}}, "structure": {"cell": {"a": 3.983, "c": 8.133}, "sites": [["Ba", "1a", 0, 0, 0], ["Ba", "1b", 0, 0, 0.5], ["Fe", "2h", 0.5, 0.5, 0.2322], ["O", "1c", 0.5, 0.5, 0], ["O", "4i", 0, 0.5, 0.2706]], "relaxed_in": "r²SCAN+U (U = 2.5 eV on Fe)", "starting_structure": "a calculated one from the Materials Project"}, "ground_state": {"method": "r²SCAN+U", "program": "our DFT code", "energy_above_hull_meV_per_atom": 44, "magnetic_order": "antiferromagnetic"}, "notes_on_the_results": {"notes": ["The highest energy at which Ba 5p holds most of the states is −10.06 eV, and the next band begins 3.10 eV above that.", "The remaining notes are on the crystal's structure and ground state.", "The crystal lies 44 meV per atom above another structure of this formula, one from the Materials Project in space group P2_1/c."]}, "run_times": {"this_property": ["Our DFT code, r²SCAN+U single point with density of states, 2 runs (18 atoms, 75 k-points, 700-point k-mesh for the density of states, spin-polarised): 38 s each on 16 vCPUs (AMD EPYC).", "Of these, the runs added for the analysis of the shells (methods run: r²SCAN+U) used 10 vCPU-minutes.", "Of these, the runs added for the analysis of the band edges (methods run: r²SCAN+U) used 10 vCPU-minutes.", "A calculation may also rest on runs that weren't added for it."]}}